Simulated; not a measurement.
{"formula": "Ni3PoO6", "space_group": "R3", "property": "electric field gradients and quadrupole couplings", "method": {"name": "r²SCAN+U (U = 2.4 eV on Ni)", "program": "our DFT code", "known_error": "In our tests on 74 crystals, none a known magnet or with a U, 83 quadrupole couplings lay typically 10% from the measured ones, but small ones can be far off, and in four salts with nearly degenerate d orbitals Fe's Mössbauer splittings were mostly 1.6 to 3 times too large."}, "notes": ["The gradients are for atoms at rest. Vzz is the tensor's principal value of largest size. A coupling is the size of eQVzz/h, for the isotope's tabulated quadrupole moment Q (Stone, IAEA, INDC(NDS)-0833, 2021). A site's number counts its element's sites in the structure's order.", "Spin–orbit coupling is left out, which can move the gradients at and beside Po. In our tests it moved some heavy elements' by next to nothing, and Bi's in Bi₂Se₃ by over half.", "We haven't compared a gradient at Po with measurement, so the known error doesn't cover it.", "The gradients are those of the magnetic state, whose order, uneven filling of the orbitals or slight distortion can give a site a gradient or an asymmetry that the structure's symmetry forbids. Where it makes a site's atoms differ, the largest is given. An NQR line leaves out the hyperfine field of that order, which would split it.", "The remaining notes are on the crystal's structure and ground state.", "Nearly all the compounds of Po from which the hull is built are copies of like elements' compounds, so a missing competing phase is likelier than usual.", "Without spin–orbit coupling, the gap in r²SCAN+U of a compound of Pb, Bi or Po can be far wider than the real one, as it is in PbTe and Bi₂Te₃.", "r²SCAN+U can choose the wrong magnetic order, or give one to a crystal that really has none."], "caution": "Some of these results are doubtful; see the notes after them.", "values": {"sites": {"Ni1": {"Vzz_1e21_V_per_m2": 0.175, "asymmetry": 0.0, "isotope": "61Ni", "quadrupole_coupling_size_MHz": 0.687, "highest_NQR_line_MHz": 0.344}, "Ni2": {"Vzz_1e21_V_per_m2": 0.05, "asymmetry": 0.0, "isotope": "61Ni", "quadrupole_coupling_size_MHz": 0.198, "highest_NQR_line_MHz": 0.099}, "Ni3": {"Vzz_1e21_V_per_m2": 0.28, "asymmetry": 0.0, "isotope": "61Ni", "quadrupole_coupling_size_MHz": 1.12, "highest_NQR_line_MHz": 0.558}, "Po": {"Vzz_1e21_V_per_m2": 3.19, "asymmetry": 0.0}, "O1": {"Vzz_1e21_V_per_m2": 11.5, "asymmetry": 0.42, "Vzz_axis": "towards a neighbouring Po", "isotope": "17O", "quadrupole_coupling_size_MHz": 7.09, "highest_NQR_line_MHz": 2.06}, "O2": {"Vzz_1e21_V_per_m2": 8.67, "asymmetry": 0.59, "Vzz_axis": "towards a neighbouring Po", "isotope": "17O", "quadrupole_coupling_size_MHz": 5.37, "highest_NQR_line_MHz": 1.52}}}, "structure": {"cell": {"a": 5.201, "c": 14.006}, "sites": [["Ni", "3a", 0, 0, 0], ["Ni", "3a", 0, 0, 0.2039], ["Ni", "3a", 0, 0, 0.4985], ["Po", "3a", 0, 0, 0.7001], ["O", "9b", 0.0305, 0.6643, 0.7668], ["O", "9b", 0.0289, 0.3657, 0.267]], "relaxed_in": "r²SCAN+U (U = 2.4 eV on Ni)", "starting_structure": "a guess, made by putting other elements into another crystal's structure, with its cell estimated from like compounds, by learned potentials and a fit to DFT's volumes"}, "ground_state": {"method": "r²SCAN+U", "program": "our DFT code", "energy_above_hull_meV_per_atom": 34, "magnetic_order": "ferrimagnetic"}, "notes_on_the_results": {"notes": ["By Löwdin's projections, O1's p orbital along the axis of Vzz holds 1.49 electrons, and the two across it 1.81 each on average; O2's p orbital along the axis of Vzz holds 1.54 electrons, and the two across it 1.79 each on average. These counts move charge from anions to cations, so they compare only between sites with like neighbours, and to about 0.03 electron. In our tests such counts followed large changes of a gradient, but not always those of about 10%.", "The gradient at Ni1, Ni2 and Ni3 is less sure than the known error says. In our repeats of gradients over 0.3 × 10²¹ V/m² that passed our other checks, our DFT code's and VASP's sizes differed by over a quarter at 17 of 48 sites of Ni and 12 of 44 of Ir, against 4% of all others.", "The remaining notes are on the crystal's structure and ground state.", "The electrons with a U may settle in several states, and this is the lowest that a search found in this cell."]}, "run_times": {"this_property": ["Our DFT code, r²SCAN+U single point with electric field gradients (10 atoms, 7×7×7 k-mesh, spin-polarised): 98 s on 4 vCPUs (Intel Xeon).", "Our DFT code, r²SCAN+U single point (10 atoms, 7×7×7 k-mesh, spin-polarised): 94 s on 4 vCPUs (Intel Xeon).", "Together these used 13 vCPU-minutes."]}}